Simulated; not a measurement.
{"fragment": "SiCl2F", "formula": "SiCl2F", "face": "NbSi₂(10-12)", "about": "Part of a network of reactions for the thermal atomic layer deposition of NbSi2 on itself. The slab was cut from the crystal at rev-vdW-DF2's lattice (a = 4.810, c = 6.607 Å), and is 7.6 Å thick, with its lowest 52% of atoms held and Si outermost. In rev-vdW-DF2 it had the lowest surface energy, by only 1 to 3%, of 24 endings of 6 low-index faces that aren't polar, each in its smallest cell, at chemical potentials midway between those of the film's equilibria with its two neighbouring solids. In rev-vdW-DF2's tests of this slab with Cl, CO and an adatom, a finer k-mesh than the energies' moved an energy of adsorption by up to 0.006 eV (0.5%), a wider cell (where the site was the same) by 0.01 eV (1.0%), and more held layers by 0.03 eV (2.5%), where the percentages are of those energies' mean size.", "method": "Plane-wave PAW DFT. rev-vdW-DF2 made the structures and vibrations, from starts that learned potentials proposed, and r²SCAN+rVV10, optB88-vdW and RPBE are single points on those structures. optB88-vdW is close kin to rev-vdW-DF2, so their agreement shows little, and RPBE has no dispersion, so it binds large fragments too weakly. A star marks what is adsorbed. Each fragment is alone in its cell on a clean face, where a film that grows is crowded and rough. Energies are electronic, with no zero-point energy unless they say so. The slab is Nb27Si60, with its lowest 45 atoms held, in a cell of 1.53 nm² by 25 Å, with a dipole correction. Its k-mesh is 2×2 shifted for structures and 3×3 shifted for energies, which are extrapolated from a Gaussian smearing of 0.2 eV. Each energy had a search for lower electronic states. rev-vdW-DF2's also tested for a magnet, and the other methods have spin only where it found one. Free molecules and solids were relaxed in rev-vdW-DF2 too, in cells and meshes of their own, and each method has one cutoff for them and the slab. Atoms count as bonded within 1.22 times the sum of their covalent radii plus 0.1 Å, and hollows of different stacking aren't told apart. Wavenumbers are with the slab held still, so by the reduced mass the stretch of a bond to one of its atoms is too low, by up to about half where that atom is much the lighter.", "search": "The learned potential PET-MAD relaxed 112 starts, which were made by docking it at random sites. It then tried 64 changes to the lowest. Another learned potential relaxed 144 more starts. DFT relaxed 5 of the proposed structures.", "known_errors": ["Against 9 binding energies of H, O and small molecules on Ru, Rh and Ir, derived from measurements, the mean absolute error was 0.33 eV (29% of the mean size) in rev-vdW-DF2, 0.49 (43%) in r²SCAN+rVV10, 0.33 (29%) in optB88-vdW and 0.29 (25%) in RPBE. In rev-vdW-DF2, all of them were too strong. RPBE's error is mostly that of NH₃ and two alkanes, which it binds too weakly or not at all. In rev-vdW-DF2, 7 differences between them of over 0.2 eV (0.61 on average) were 25% off, and 100% had the right sign. So rev-vdW-DF2 missed our pass mark (0.2 eV and 25%, with differences under 50% off and 85% right in sign). Trends between faces are barely tested. No measured case had a halogen, a precursor or a large ligand, or was on Mo or a compound.", "A random 75 early fragments were searched again, about three times as hard and from another seed. In rev-vdW-DF2 that found a state over 0.1 eV lower (3% of a mean formation energy) in 6 of them, by at most 0.8 eV. The larger ones among them had had about 50 to 65 starts on PET-MAD, where later ones have 112."], "first_starts_that_became_something_else_on_PET-MAD": {"SiClF* + Cl*": 19}, "formation_energy_eV": {"reaction": "HF(g) + SiH4(g) + 2 HCl(g) → SiCl2F* + 3.5 H2(g)", "rev-vdW-DF2": -3.68, "r²SCAN+rVV10": -3.75, "optB88-vdW": -3.76, "RPBE": -2.52, "range": "1.24 eV, 36% of their mean size (0.08 eV without RPBE)", "signs": "agree"}, "in_rev-vdW-DF2": {"bonded": "Si to 1 Nb; Cl to 1 Nb", "bonds_to_the_slab_Å": {"Si2–Nb(s)": [2.6], "Cl4–Nb(s)": [2.85]}, "own_bonds_Å": {"F1–Si2": 1.62, "Si2–Cl3": 2.1, "Si2–Cl4": 2.23}, "bader_charge_e": -0.54, "bader_charges_e": {"F1": -0.86, "Si2": 1.75, "Cl3": -0.73, "Cl4": -0.71}, "work_function_eV": {"clean": 4.98, "with_it": 5.32}, "d_band_centre_of_the_bonded_atoms_when_clean_eV": 0.62, "largest_move_of_a_slab_atom_Å": 0.17, "wavenumbers_cm-1": "40 50 64 100 126 153 175 226 289 352 480 799", "poses_and_their_eV_above_it_on_the_structures_mesh": [["Si to 1 Nb; Cl to 1 Nb", 0.0], ["Si to 1 Nb; Cl to 1 Nb", 0.09], ["Si to 1 Nb and 1 Si; Cl to 1 Nb", 0.11]], "structure_Å": "F1 0.00 0.00 2.76; Si2 0.85 0.93 1.74; Cl3 2.36 1.61 3.04; Cl4 -0.49 2.70 1.67; Nb(s) 1.40 0.32 -0.72; Nb(s) -0.01 3.23 -1.09"}, "run_times": ["a search for a fragment's poses with the learned potential PET-MAD (91 atoms): 529 s on 16 vCPUs (AMD EPYC).", "relaxations with a learned potential, and not DFT (91 atoms): 22 s on one shared H100.", "rev-vdW-DF2 relaxation of a slab, 6 runs (87 to 91 atoms): 33 to 162 s each on 16 vCPUs (AMD EPYC).", "rev-vdW-DF2 single point on a slab, with a search for lower electronic states, 3 runs (87 to 91 atoms): 16 to 285 s each on 16 vCPUs (AMD EPYC).", "r²SCAN+rVV10 single point on a slab, with a search for lower electronic states, 2 runs (87 to 91 atoms): 89 to 190 s each on 16 vCPUs (AMD EPYC).", "optB88-vdW single point on a slab, with a search for lower electronic states, 2 runs (87 to 91 atoms): 48 to 50 s each on 16 vCPUs (AMD EPYC).", "RPBE single point on a slab, with a search for lower electronic states, 2 runs (87 to 91 atoms): 24 to 51 s each on 16 vCPUs (AMD EPYC).", "rev-vdW-DF2 force constants of an adsorbate by finite differences in the DFT code (91 atoms): 417 s on 16 vCPUs (AMD EPYC)."]}